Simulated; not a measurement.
{"formula": "C12H15Cl2CoN4O", "space_group": "P-1", "property": "spin–orbit splittings at the band edges", "method": {"name": "r²SCAN with spin–orbit coupling", "program": "dft", "known_error": "In our tests on 11 semiconductors with no atom heavier than tellurium, r²SCAN's split-off energies were typically 5% under the measured ones (in Carrier and Wei, arXiv:cond-mat/0403409), while its gaps are usually too narrow, and its spin splittings have had only one test against measurement (Sakano et al., arXiv:1205.3005)."}, "notes": ["The bands, and so the gap, were made self-consistent with spin–orbit coupling, with no atom moved.", "The crystal has an inversion, which with time reversal keeps every level twofold, so no band's spins are split.", "Coordinates of k are in the reciprocal axes of the conventional cell.", "The remaining notes are on the crystal's structure and ground state.", "In a crystal of molecules, the gap in r²SCAN+rVV10 was typically 35 to 45% narrower than by G₀W₀ in our tests."], "structure": {"cell": {"a": 8.462, "b": 8.938, "c": 10.362, "alpha": 70.58, "beta": 74.73, "gamma": 74.41}, "sites": [["Co", "2i", 0.0585, 0.3429, 0.0897], ["C", "2i", 0.0635, 0.963, 0.7492], ["C", "2i", 0.0833, 0.6034, 0.6484], ["C", "2i", 0.1149, 0.764, 0.6374], ["C", "2i", 0.1586, 0.0563, 0.6375], ["C", "2i", 0.2132, 0.8508, 0.5223], ["C", "2i", 0.2379, 0.9976, 0.5233], ["C", "2i", 0.2994, 0.4916, 0.9108], ["C", "2i", 0.3617, 0.0976, 0.1581], ["C", "2i", 0.3639, 0.8593, 0.9592], ["C", "2i", 0.3923, 0.3389, 0.9859], ["C", "2i", 0.4352, 0.7095, 0.0385], ["C", "2i", 0.4664, 0.9579, 0.86], ["O", "2i", 0.4593, 0.3325, 0.6636], ["N", "2i", 0.0448, 0.8179, 0.7507], ["N", "2i", 0.0574, 0.4335, 0.235], ["N", "2i", 0.1412, 0.5117, 0.9482], ["N", "2i", 0.2926, 0.2427, 0.0846], ["H", "2i", 0.003, 0.001, 0.8421], ["H", "2i", 0.0562, 0.6031, 0.5509], ["H", "2i", 0.0425, 0.5568, 0.1936], ["H", "2i", 0.1685, 0.3932, 0.2711], ["H", "2i", 0.1943, 0.5087, 0.669], ["H", "2i", 0.1734, 0.1714, 0.6413], ["H", "2i", 0.2737, 0.7998, 0.4359], ["H", "2i", 0.2294, 0.8994, 0.9763], ["H", "2i", 0.2763, 0.0239, 0.2321], ["H", "2i", 0.3175, 0.0675, 0.4375], ["H", "2i", 0.3656, 0.5784, 0.8274], ["H", "2i", 0.3609, 0.6302, 0.1203], ["H", "2i", 0.417, 0.0784, 0.7995], ["H", "2i", 0.4356, 0.3449, 0.573], ["H", "2i", 0.4841, 0.5794, 0.3519], ["Cl", "2i", 0.0584, 0.2157, 0.9329], ["Cl", "2i", 0.3675, 0.3772, 0.3726]], "relaxed_in": "r²SCAN+rVV10", "starting_structure": "a measured one from the Crystallography Open Database"}, "values": {"r²SCAN_gap_without_the_coupling_eV": 2.77, "r²SCAN_gap_with_the_coupling_eV": 2.75, "valence_top_at": "zone-boundary point k = (0.5, 0, 0)", "conduction_bottom_at": "near k = (0.08, 0.33, 0.08)", "valence_spin_splitting_meV": 0, "valence_spin_splitting_coefficient_α_eV_Å": 0, "conduction_spin_splitting_meV": 0, "conduction_spin_splitting_coefficient_α_eV_Å": 0}, "ground_state": {"method": "r²SCAN+rVV10", "program": "dft", "energy_above_hull_meV_per_atom": 171, "magnetic_order": "none"}, "notes_on_the_results": {"notes": ["Without the coupling, neither edge is a threefold level that lies clear of the other bands, so no split-off energy is given."]}, "run_times": {"this_property": ["r²SCAN single point, 2 runs (70 atoms): 7 s (18 k-points) and 29 s (60 k-points) on 16 vCPUs.", "r²SCAN single point with band energies, 3 runs (70 atoms, 18 k-points): from 12 s to 38 s (both of those: bands at 30 k-points) on 16 vCPUs, summing to 71 s.", "r²SCAN+SOC single point with band energies (70 atoms, 18 k-points, with a search for the band edges over many further k-points): 34 s on 16 vCPUs (Intel Xeon).", "Together these used 38 vCPU-minutes."]}}